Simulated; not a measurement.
{"formula": "K2As2P", "space_group": "Fmmm", "property": "Bader charges", "method": {"name": "r²SCAN+rVV10, with Bader's analysis of the density", "program": "our DFT code", "known_error": "In our tests on over 100 crystals, our DFT code's and VASP's mean charges of an element differed by 0.01 e in the median, and by about 0.3 e at most, in perchlorates, where our DFT code's match a calculation with all the electrons."}, "notes": ["A Bader charge is not an oxidation state: in a salt it's usually smaller, and in an alloy it also counts how the atoms share the space.", "Our own script averages the atoms' charges, and gives any maximum of the density on a bond between two like atoms of a non-metal or metalloid to those atoms."], "caution": "The crystal's structure or ground state is in some doubt; see the notes after the results.", "structure": {"cell": {"a": 8.456, "b": 9.652, "c": 14.655}, "sites": [["K", "8f", 0.25, 0.25, 0.25], ["K", "8h", 0, 0.2433, 0], ["As", "16n", 0.235, 0, 0.4182], ["P", "8i", 0, 0, 0.3419]], "relaxed_in": "r²SCAN+rVV10", "starting_structure": "a calculated one from the Open Quantum Materials Database"}, "values": {"mean_charges_e": {"K": 0.78, "As": -0.46, "P": -0.65}, "mean_basin_volumes_Å3": {"K": 22.4, "As": 34.9, "P": 34.9}}, "ground_state": {"method": "r²SCAN+rVV10", "program": "our DFT code", "energy_above_hull_meV_per_atom": 19, "magnetic_order": "none"}, "notes_on_the_results": {"notes": ["The remaining notes are on the crystal's structure and ground state.", "At its size, the gap in r²SCAN+rVV10 is typically 20 to 40% too narrow, by our tests, and can be under half the real one."]}, "run_times": {"this_property": ["Our DFT code, r²SCAN+rVV10 single point with Bader charges (10 atoms, 147 k-points): 56 s on 4 vCPUs (Intel Xeon)."]}}